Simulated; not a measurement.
{"formula": "Lu2SiO5", "space_group": "C2/c", "property": "orbital make-up of the electronic states", "method": {"name": "r²SCAN, with Löwdin's projections of the states", "program": "our DFT code", "known_error": "In our tests on 61 crystals, our DFT code and VASP agreed within 0.05 eV on a centre and 1 point on a share nine times in ten, but another choice of orbitals often changes a share by 10 to 60% of itself, and typically moves a centre by 0.1 eV, or by 0.3 for an early metal's d and 0.7 for a metal's p."}, "notes": ["Our DFT code projects the states on free atoms' orbitals, made orthogonal by Löwdin's method, and our own script averages over energy, so counts and shares are approximate.", "A shell's centre is the mean energy of the middle 80% of its filled states, over all its element's atoms, and its marks are the means around their 10% and 90% points. Its count includes its share of the bonds, so a formally empty shell has one too.", "What a shell has below the lowest energy that is counted, as in the 2s bands of N, O and F, is left out, so its count can be short.", "Energies are from the valence-band top, and states are counted down to −12 eV. A shell may have gaps between its marks, so its centre is a mean and needn't be a level. Weight in a distant band can pull a mark far out, and the centre too.", "The shares of the highest filled and the lowest empty state are means over any states that are degenerate with them. Those within 0.3 eV can differ, since a flatter band nearby can outweigh that state.", "The d shell of Lu is wide enough to take in part of the neighbours' states, so its weight in the filled states can be too high.", "r²SCAN puts Lu's filled 4f levels too high, so their centre is too shallow, and their share of the highest filled states can be too high.", "These states are calculated without spin–orbit coupling, which would split Lu 4f.", "The remaining notes are on the crystal's structure and ground state.", "The gap in r²SCAN is typically 20 to 30% too narrow, by our tests."], "caution": "Some of these results are doubtful; see the notes after them.", "structure": {"cell": {"a": 14.257, "b": 6.641, "c": 10.224, "beta": 122.17}, "sites": [["Lu", "8f", 0.0371, 0.2438, 0.4674], ["Lu", "8f", 0.1408, 0.1225, 0.8371], ["Si", "8f", 0.1823, 0.4077, 0.3067], ["O", "8f", 0.0178, 0.0969, 0.8977], ["O", "8f", 0.0888, 0.4919, 0.1368], ["O", "8f", 0.1203, 0.2108, 0.3249], ["O", "8f", 0.2018, 0.15, 0.6769], ["O", "8f", 0.202, 0.4282, 0.9367]], "relaxed_in": "r²SCAN", "starting_structure": "a measured one from the Crystallography Open Database"}, "values": {"filled_shells": {"Lu 5d": {"electrons_per_atom": 1.2, "centre_eV": -2.8, "lower_mark_eV": -4.9, "upper_mark_eV": -0.9}, "Lu 4f": {"electrons_per_atom": 14.0, "centre_eV": -1.65, "lower_mark_eV": -2.1, "upper_mark_eV": -1.1}, "Si 3p": {"electrons_per_atom": 0.9, "centre_eV": -4.22, "lower_mark_eV": -4.8, "upper_mark_eV": -2.2}, "O 2p": {"electrons_per_atom": 5.0, "centre_eV": -2.41, "lower_mark_eV": -4.9, "upper_mark_eV": -0.6}}, "shares_within_0.3_eV_of_the_valence_band_top_percent": {"O 2p": 74, "Lu 4f": 19, "Lu 5d": 4, "the rest": 2}, "shares_within_0.3_eV_of_the_conduction_band_bottom_percent": {"Lu 5d": 15, "O 2p": 4, "the rest": 80}, "shares_of_the_highest_filled_state_percent": {"O 2p": 76, "Lu 4f": 18, "Lu 5d": 5, "the rest": 2}, "shares_of_the_lowest_empty_state_percent": {"Lu 5d": 13, "O 2p": 2, "the rest": 85}}, "ground_state": {"method": "r²SCAN", "program": "our DFT code", "energy_above_hull_meV_per_atom": 0, "magnetic_order": "none"}, "notes_on_the_results": {"notes": ["The rest of the states lies in shells that aren't named, such as most elements' outer s, or in no orbital, as between the atoms. At the conduction-band bottom it is so large that the named shells are a poor description. Most metals' empty p shells aren't projected on, so their neighbours' counts and shares take in part of that weight.", "The remaining notes are on the crystal's structure and ground state.", "An estimate puts this formula's other structure higher. It rests on a stored DFT result in our DFT code's r²SCAN."]}, "run_times": {"this_property": ["Our DFT code, r²SCAN single point with density of states (32 atoms, 5×5×5 k-mesh, 10×10×10 k-mesh for the density of states): 2.5 min on 16 vCPUs (AMD EPYC)."]}}